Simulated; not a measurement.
{"material": "amorphous Hf₈₃Lu₁₇ oxide", "nominal_atomic_percent": {"Hf": 28.47, "Lu": 5.83, "O": 65.69}, "how_its_cells_were_made": "The learned potential PET-MAD-S 1.6 cooled 6 melts of about 102 atoms (starting temperature 4100 to 4500 K) at 91 to 99 K/ps, with its pressure corrected to DFT's, to 45% of their starting temperature, and then to 300 K in a few ps. VASP, in r²SCAN+rVV10 without spin, then relaxed each glass's atoms and volume at 0 K. Springs kept the hot anions from pairing. So fast a quench leaves more disorder than a real glass has, and the composition may really crystallise or unmix.", "cell": "Number 3 of 6. One cell's values scatter about the glass's.", "atoms_in_the_cell": {"Hf": 29, "Lu": 6, "O": 67}, "structure": {"method": "A learned potential's quench, last relaxed in r²SCAN+rVV10 by our DFT code.", "cubic_cell_side_angstrom": 10.882, "positions_angstrom": {"Hf": [[2.08, 4.49, 10.23], [1.1, 9.83, 10.0], [7.36, 5.54, 5.15], [10.6, 5.54, 4.54], [5.32, 2.3, 3.63], [2.59, 4.69, 3.2], [8.64, 3.15, 3.37], [1.4, 7.02, 7.21], [10.59, 6.99, 10.11], [2.4, 10.26, 7.0], [1.09, 8.81, 4.37], [8.85, 10.51, 10.13], [2.11, 7.08, 1.51], [10.24, 4.1, 0.86], [7.53, 2.46, 0.15], [3.54, 10.19, 1.88], [5.71, 4.67, 8.18], [6.97, 10.44, 5.07], [4.6, 1.55, 6.85], [5.5, 10.47, 9.41], [0.61, 2.17, 8.24], [5.29, 7.18, 2.25], [1.55, 1.71, 0.81], [3.86, 7.12, 9.35], [7.94, 1.76, 7.36], [9.98, 0.27, 2.45], [2.53, 3.98, 6.35], [4.74, 3.93, 0.67], [6.67, 10.08, 1.78]], "Lu": [[7.48, 5.92, 0.0], [4.36, 7.11, 5.4], [6.91, 7.93, 7.66], [9.49, 4.91, 7.59], [8.87, 7.97, 2.52], [2.13, 1.39, 4.46]], "O": [[0.63, 5.61, 0.51], [6.28, 1.51, 5.69], [3.82, 0.24, 8.3], [8.3, 0.03, 6.47], [0.47, 2.88, 10.28], [2.07, 8.73, 8.47], [8.75, 9.98, 1.23], [1.85, 6.43, 9.46], [8.86, 6.48, 4.02], [10.51, 6.81, 8.13], [1.71, 3.87, 8.32], [9.17, 1.34, 3.92], [7.74, 9.44, 3.55], [9.42, 5.02, 9.81], [4.29, 3.47, 7.46], [2.47, 10.81, 0.25], [3.92, 2.62, 5.09], [6.4, 3.8, 10.03], [6.03, 2.51, 1.46], [6.09, 6.66, 4.0], [10.8, 0.34, 0.17], [6.16, 1.24, 8.29], [0.99, 0.86, 2.61], [3.36, 6.39, 7.41], [4.2, 3.69, 2.67], [10.43, 9.3, 3.2], [3.78, 7.73, 0.47], [6.38, 0.61, 3.25], [6.19, 6.46, 9.15], [9.24, 2.08, 1.44], [3.53, 6.73, 3.1], [0.21, 7.41, 5.46], [3.16, 2.75, 10.83], [0.71, 5.15, 6.4], [6.05, 8.92, 5.97], [8.19, 4.2, 1.19], [3.29, 5.28, 5.05], [5.77, 5.57, 1.19], [3.01, 5.24, 1.12], [0.94, 8.25, 0.37], [3.63, 1.02, 2.83], [1.11, 10.52, 5.36], [6.8, 3.73, 4.0], [4.93, 8.69, 8.66], [9.09, 4.22, 5.19], [8.68, 1.51, 9.33], [4.09, 5.04, 9.73], [9.2, 6.98, 0.65], [10.11, 9.03, 9.58], [2.55, 8.41, 5.91], [8.26, 6.44, 6.75], [5.01, 10.23, 0.46], [1.28, 3.44, 1.73], [1.48, 3.54, 4.5], [0.93, 0.2, 8.37], [7.37, 3.8, 7.4], [10.12, 4.37, 2.86], [5.8, 5.92, 6.52], [6.92, 8.03, 1.32], [5.03, 9.18, 2.81], [9.88, 2.68, 7.33], [1.05, 6.28, 3.15], [3.73, 0.11, 5.68], [7.37, 9.57, 9.06], [7.07, 0.46, 0.09], [1.99, 1.92, 6.71], [2.22, 8.9, 2.68]]}}, "density": {"method": "The volume that VASP's r²SCAN+rVV10 gave after the learned potential's quench.", "known_error": "It was 4% from the measured density (root mean square) in 45 oxide glasses and dense films.", "g_per_cm3": 9.4}, "thermal_conductivity": {"method": "Calculated by the harmonic theory of Allen and Feldman, in r²SCAN+rVV10 without spin, by our plane-wave PAW DFT code. That relaxed the cell's atoms again at its volume, to 0.003 eV/Å, and found its force constants by perturbation theory, at 500 eV and Γ. They were interpolated to 4×4×4 wavevectors, with the long-ranged forces of the Born charges. A mode's diffusivity sums its couplings to the others by the heat flux, and we gave that sum's delta function a Gaussian's standard deviation of 1.1 meV, which is four spacings of the lower half of the modes. The modes have Bose–Einstein statistics, and the structure is frozen at every temperature. Anharmonicity, the long free paths of sound waves, any electrons' heat and a film's interfaces are left out.", "known_error": "It usually reads low, and it failed its check on films. For about 55 bulk oxide glasses at room temperature, it gave a median 0.8 of the measured value, and 0.65 to 1.1 for eight in ten. About a quarter of those were measured as diffusivities, which we multiplied by our own heat capacities. For 19 oxide and nitride films the median was 0.8 too, but that range was 0.5 to 1.6, and it predicted the changes between one laboratory's films no better than assuming none. In–Zn and In–Ga–Zn oxides read 0.45 to 0.75, and no oxide of Hf or Zr could be checked. Other temperatures are nearly unchecked, and the cold values can be much lower still, as Si₃N₄'s was at 100 K.", "at_300_k_w_per_m_k": 0.799, "along_x_y_and_z_at_300_k_w_per_m_k": [0.81, 0.799, 0.79], "by_temperature_w_per_m_k": {"100 K": 0.399, "150 K": 0.544, "200 K": 0.657, "250 K": 0.739, "300 K": 0.799, "400 K": 0.875, "500 K": 0.917, "600 K": 0.942}}, "dielectric_response": {"method": "Perturbation theory in r²SCAN+rVV10 by our DFT code, on a shifted 2×2×2 mesh, with the ions' part from the harmonic modes at Γ. One soft mode can dominate that part in a cell.", "known_error": "These weren't themselves checked against measurements. In 356 oxide cells both constants were a median 2% above those of a method in VASP, whose static constant erred by about 25% against measured oxides. That one was 1.6 to 1.8 times too high for five of nine films with much La or Zr, and only 0.4 to 0.6 of the four highest measured constants, those of Nb₂O₅, SrTa₂O₆, LaLuO₃ and a bismuth borate.", "electronic_dielectric_constant": 4.27, "static_dielectric_constant": 18.4, "mean_born_charges_e": {"Hf": 4.89, "Lu": 3.8, "O": -2.46}}, "run_times": ["r²SCAN+rVV10 relaxation, perturbation theory with a field and Allen–Feldman sums in our DFT code (102 atoms): 899 s on 16 vCPUs (AMD EPYC)."]}